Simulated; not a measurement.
{"formula": "C9H9N5O", "space_group": "P-1", "property": "spin–orbit splittings at the band edges", "method": {"name": "r²SCAN with spin–orbit coupling", "program": "dft", "known_error": "In our tests on 11 semiconductors with no atom heavier than tellurium, r²SCAN's split-off energies were typically 5% under the measured ones (in Carrier and Wei, arXiv:cond-mat/0403409), while its gaps are usually too narrow, and its spin splittings have had only one test against measurement (Sakano et al., arXiv:1205.3005)."}, "notes": ["The bands, and so the gap, were made self-consistent with spin–orbit coupling, with no atom moved.", "The crystal has an inversion, which with time reversal keeps every level twofold, so no band's spins are split.", "Coordinates of k are in the reciprocal axes of the conventional cell."], "caution": "The crystal's structure or ground state is in some doubt; see the notes after the results.", "structure": {"cell": {"a": 6.36, "b": 7.436, "c": 10.064, "alpha": 77.65, "beta": 81.09, "gamma": 69.91}, "sites": [["C", "2i", 0.0388, 0.2037, 0.3938], ["C", "2i", 0.0529, 0.0947, 0.1832], ["C", "2i", 0.0716, 0.8193, 0.7079], ["C", "2i", 0.0637, 0.6094, 0.1683], ["C", "2i", 0.136, 0.6235, 0.2938], ["C", "2i", 0.2734, 0.1381, 0.3877], ["C", "2i", 0.2865, 0.028, 0.1763], ["C", "2i", 0.3815, 0.5597, 0.2745], ["C", "2i", 0.3953, 0.0488, 0.2793], ["H", "2i", 0.0338, 0.9219, 0.8959], ["H", "2i", 0.1787, 0.3747, 0.945], ["H", "2i", 0.2536, 0.7693, 0.7002], ["H", "2i", 0.2642, 0.3496, 0.7779], ["H", "2i", 0.2645, 0.6498, 0.5032], ["H", "2i", 0.3561, 0.158, 0.4673], ["H", "2i", 0.3835, 0.958, 0.0921], ["H", "2i", 0.4173, 0.5317, 0.9043], ["H", "2i", 0.4225, 1.0061, 0.7249], ["O", "2i", 0.4832, 0.443, 0.647], ["N", "2i", 0.0026, 0.6983, 0.3945], ["N", "2i", 0.0933, 0.708, 0.4989], ["N", "2i", 0.1528, 0.3337, 0.8604], ["N", "2i", 0.2377, 0.5426, 0.0821], ["N", "2i", 0.4292, 0.5117, 0.1491]], "relaxed_in": "r²SCAN+rVV10", "starting_structure": "a measured one from the Crystallography Open Database"}, "values": {"r²SCAN_gap_without_the_coupling_eV": 1.72, "r²SCAN_gap_with_the_coupling_eV": 1.72, "valence_top_at": "zone-boundary point k = (0.5, 0.5, 0.5)", "conduction_bottom_at": "zone-boundary point k = (0.5, 0.5, 0.5)", "valence_spin_splitting_meV": 0, "valence_spin_splitting_coefficient_α_eV_Å": 0, "conduction_spin_splitting_meV": 0, "conduction_spin_splitting_coefficient_α_eV_Å": 0}, "ground_state": {"method": "r²SCAN+rVV10", "program": "dft", "energy_above_hull_meV_per_atom": 243, "magnetic_order": "none"}, "notes_on_the_results": {"notes": ["Without the coupling, neither edge is a threefold level that lies clear of the other bands, so no split-off energy is given.", "The remaining notes are on the crystal's structure and ground state.", "In our tests on crystals of molecules, so narrow a gap in r²SCAN+rVV10 was typically 25 to 40% narrower than HSE06's, which may itself be too narrow."]}, "run_times": {"this_property": ["r²SCAN single point, 2 runs (48 atoms): 10 s (24 k-points) and 21 s (90 k-points) on 16 vCPUs (Intel Xeon).", "r²SCAN single point with band energies, 3 runs (48 atoms, 24 k-points): from 9 s (bands at 30 k-points) to 10 s (bands at 24 k-points) on 16 vCPUs, summing to 29 s.", "r²SCAN+SOC single point with band energies (48 atoms, 24 k-points, with a search for the band edges over many further k-points): 34 s on 16 vCPUs (Intel Xeon).", "Together these used 25 vCPU-minutes."]}}